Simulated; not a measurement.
{"material": "amorphous SiO₂/largely crystalline HfO₂ with an oxide layer of 50% Nb and 50% Tm", "family": "dipole layers between amorphous silica and largely crystalline hafnia", "design": {"dopant": "Tm", "codopant": "Nb", "share": 50}, "added_cations_1e14_per_cm2": {"Nb": 3.63, "Tm": 3.63}, "method": "Learned potentials made this structure. NEP89 quenched the two films, and PET-MAD relaxed them, and then, with every mass set to 25 u, melted the middle of the stack at 5000 K, held it at 3200 K for 4.5 ps, cooled it to 1400 K in 9 ps and then to 100 K, and relaxed it. r²SCAN in our DFT code at 500 eV (PAW, Γ point, dipole correction) then relaxed it for up to 12 steps, towards 0.12 eV/Å. Atoms tagged 0 stayed where the potentials put them, and those tagged 2 moved as one body. The undoped stacks' and crystalline oxides' values were calculated beforehand in our DFT code, with the same PAW files. A threshold shift is the vacuum step of a blank, which is the same stack with a layer of HfO₂, less this stack's. The learned potential is poor for open 4f shells, so it melted Lu in place of Tm, and only the DFT relaxation tells the two apart. There Tm is trivalent, with its 4f electrons held in the core, so their levels are left out of the gap.", "check_against_measurements": "This method missed its check: for six elements, differences between mean shifts were 0.32 V off, where 0.25 was allowed and predicting no change gives 0.44. That supports a large change's direction, and not its size. The other quantities are unchecked. No measured shift was compared for Nb. No measured shift was compared for Tm.", "limits": "There is no silicon channel, gate metal or fixed charge, and the layer was put at the interface by hand. The potentials have no explicit long-range electrostatics. PET-MAD's energies favour large dipoles more than r²SCAN's do, so it probably exaggerates differences between layers. The slab's free faces can set its gap. The melt's height is fixed by an assumed volume for each oxide, which the added thickness mostly repeats.", "note": "This is one small glass. Its step scatters from glass to glass by 0.6 to 1.2 V, depending on the layer, so only the mean of many is a prediction. A state's shares are as our DFT code divides it among the atoms, and another division would give other shares.", "caution": "Some of these results are doubtful; see the notes after them.", "zero_of_the_shifts": "The blank only adds HfO₂ to HfO₂, which should shift nothing, yet its vacuum step lies 0.26 ± 0.05 V from that of the stack with no layer, for an unknown cause. So the zero of these shifts is unsure by about that much, and those from the blank were mostly more negative than the measured ones. This layer's mean shift is negative from the blank and positive from the stack with no layer, so the calculation doesn't show which way it moves a threshold.", "threshold_shift_of_all_cells_V": {"mean": -0.153, "standard_error": 0.073, "cells": 128, "mean_from_the_stack_with_no_layer": 0.112}, "r2SCAN": {"vacuum_step_hafnia_less_silica_eV": -0.744, "slab_gap_eV": 3.376, "highest_filled_state_shares": {"O": 0.95, "Si": 0.0, "Hf": 0.05, "Nb": 0.0, "Tm": 0.0}, "lowest_empty_state_shares": {"O": 0.31, "Si": 0.03, "Hf": 0.0, "Nb": 0.65, "Tm": 0.01}, "threshold_shift_V": -0.621, "largest_force_left_eV_per_angstrom": 0.108, "dopants": {"Nb": {"effective_coordination_number": 4.91, "oxygen_bond_angstrom": 1.934, "share_of_its_oxygens_on_Si": 0.42, "share_of_its_oxygens_on_Hf": 0.37}, "Tm": {"effective_coordination_number": 4.88, "oxygen_bond_angstrom": 2.191, "share_of_its_oxygens_on_Si": 0.27, "share_of_its_oxygens_on_Hf": 0.47}}, "Si_O_Si_bridges": 42, "oxygens_on_one_Si": 12, "O_O_bonds": 0}, "structure_from_the_learned_potentials": {"cell_angstrom": [10.5, 10.5, 30.0], "elements": "O O O O O Si Si O Si Si Si Si O O O O O O Si O O O Si O Si Si O Si Si O O O O O O Si O O O O Si O O O O Si Si Si O O O Si Si Si O O O O O O O Si O O O Si O O Si Si O O Hf O O O Hf Hf O O O O Hf O O Hf O O Hf O Hf O O O Hf O O O O O Hf Hf O O O O O O O Hf O O O O O O O Hf Hf Hf Hf O O O O O Hf O O Hf Hf O O Hf Hf O O Hf Hf O Hf Hf O O Nb O O O O O Nb O Nb O O O O Tm O O Nb Tm O Tm O O Tm O", "tags": "000111011101001011000011101100111010001100010100101011000010011110001111122112112121112111222211122221122222211211121122211122222212112112111221111111111111111111111111", "positions_angstrom": [[0.65, 7.372, 8.903], [7.923, 1.244, 9.132], [8.606, 9.774, 6.119], [3.232, 2.618, 13.381], [2.371, 0.824, 11.553], [7.34, 7.326, 10.197], [7.054, 9.508, 6.561], [6.038, 8.334, 10.379], [8.231, 2.846, 9.529], [4.678, 8.82, 13.615], [3.577, 5.791, 7.494], [2.224, 7.479, 14.605], [9.646, 9.429, 8.426], [1.666, 3.479, 5.567], [8.866, 7.981, 10.427], [0.365, 2.667, 7.665], [1.004, 4.969, 10.694], [3.46, 5.955, 11.34], [6.63, 6.561, 7.297], [2.725, 1.775, 7.188], [2.504, 6.864, 6.895], [7.392, 6.573, 8.741], [6.919, 9.922, 15.581], [6.976, 1.047, 15.43], [4.955, 9.518, 10.74], [6.426, 0.661, 8.869], [5.548, 0.417, 10.178], [6.82, 2.612, 15.028], [10.016, 9.482, 6.858], [9.395, 3.806, 5.794], [9.757, 2.928, 10.118], [7.195, 6.192, 11.319], [3.157, 8.749, 14.18], [0.58, 0.2, 6.675], [1.308, 9.78, 16.132], [1.262, 1.297, 7.678], [8.175, 3.65, 8.107], [7.003, 2.709, 5.868], [7.298, 3.486, 10.703], [2.899, 6.158, 13.823], [0.353, 3.848, 6.518], [1.536, 0.612, 9.107], [5.041, 6.431, 7.585], [3.011, 3.375, 10.822], [3.737, 4.37, 6.748], [4.176, 6.024, 12.794], [5.783, 1.675, 6.177], [3.136, 2.977, 6.183], [7.243, 2.911, 13.494], [4.432, 2.27, 5.45], [10.287, 1.471, 17.123], [7.929, 3.869, 6.52], [2.619, 4.926, 10.419], [2.035, 10.248, 10.377], [6.676, 9.743, 8.134], [6.801, 7.912, 6.392], [5.627, 1.62, 7.811], [6.175, 0.134, 5.735], [5.065, 7.347, 13.069], [0.434, 5.36, 7.135], [0.163, 8.031, 6.442], [10.212, 8.501, 9.632], [0.743, 9.265, 10.66], [5.256, 4.81, 12.851], [0.646, 7.683, 14.24], [0.928, 6.899, 7.348], [2.892, 5.455, 8.925], [7.207, 5.324, 6.41], [2.413, 2.385, 11.998], [10.481, 3.812, 11.248], [0.857, 2.848, 12.24], [9.401, 4.591, 12.152], [9.945, 2.654, 18.938], [1.474, 10.489, 22.537], [10.218, 8.095, 24.547], [6.658, 6.323, 20.967], [1.15, 5.557, 16.76], [3.221, 1.406, 23.021], [6.824, 9.098, 19.99], [10.33, 1.124, 20.581], [6.722, 0.036, 24.492], [5.651, 9.365, 14.749], [10.219, 6.654, 23.024], [5.059, 1.124, 19.015], [1.444, 8.641, 18.933], [8.303, 5.142, 20.494], [4.97, 7.769, 22.734], [10.26, 6.359, 20.871], [1.458, 10.173, 20.426], [8.323, 1.334, 18.936], [4.97, 9.242, 24.122], [8.481, 5.241, 22.538], [3.22, 0.037, 24.493], [8.467, 7.767, 22.736], [3.362, 2.378, 19.231], [3.248, 9.069, 20.709], [8.114, 3.869, 18.772], [6.716, 8.095, 24.55], [4.97, 2.52, 22.73], [6.722, 5.285, 24.493], [4.971, 3.992, 24.121], [1.453, 4.808, 20.451], [10.177, 9.065, 20.722], [10.223, 5.286, 24.497], [3.221, 5.287, 24.495], [3.221, 8.097, 24.548], [8.482, 10.489, 22.538], [1.473, 5.239, 22.538], [10.223, 0.035, 24.495], [10.194, 7.593, 19.232], [10.069, 3.906, 20.52], [8.471, 2.518, 22.735], [3.168, 6.367, 20.86], [5.013, 3.65, 18.855], [9.166, 9.164, 18.394], [1.47, 7.767, 22.737], [3.226, 1.13, 20.875], [3.175, 7.623, 19.272], [3.219, 6.657, 23.023], [6.718, 6.656, 23.024], [1.471, 9.242, 24.123], [4.611, 8.942, 18.616], [5.28, 3.063, 15.314], [1.975, 0.709, 18.708], [4.975, 10.493, 22.537], [10.222, 2.845, 24.545], [8.471, 9.241, 24.123], [6.719, 2.846, 24.546], [1.473, 2.518, 22.733], [1.473, 3.991, 24.122], [8.573, 10.281, 20.232], [3.223, 2.845, 24.547], [10.214, 4.082, 17.324], [5.009, 5.096, 20.412], [6.72, 1.408, 23.022], [7.831, 5.607, 13.882], [6.667, 3.807, 20.839], [8.474, 3.991, 24.122], [5.01, 10.192, 20.388], [10.035, 6.853, 17.045], [6.629, 2.434, 19.394], [10.222, 1.404, 23.021], [4.972, 5.242, 22.536], [3.27, 3.868, 20.668], [1.57, 0.899, 16.83], [0.125, 4.96, 14.984], [1.523, 6.059, 18.786], [6.737, 1.023, 20.924], [8.361, 6.537, 19.018], [1.48, 2.098, 15.259], [7.153, 4.593, 12.422], [4.956, 6.534, 18.912], [3.388, 2.929, 15.299], [1.503, 3.241, 18.988], [6.792, 6.869, 16.952], [6.64, 9.513, 17.145], [4.813, 9.773, 12.326], [9.912, 8.852, 16.314], [3.379, 1.804, 16.879], [7.89, 3.443, 15.946], [6.342, 8.021, 18.305], [9.797, 6.163, 13.515], [8.325, 9.308, 15.119], [9.986, 3.003, 15.484], [3.414, 9.371, 10.157], [2.755, 4.41, 16.102], [8.267, 5.35, 17.126], [2.277, 7.12, 16.193]]}, "structure_after_r2SCAN": {"cell_angstrom": [10.5, 10.5, 30.0], "elements": "O O O O O Si Si O Si Si Si Si O O O O O O Si O O O Si O Si Si O Si Si O O O O O O Si O O O O Si O O O O Si Si Si O O O Si Si Si O O O O O O O Si O O O Si O O Si Si O O Hf O O O Hf Hf O O O O Hf O O Hf O O Hf O Hf O O O Hf O O O O O Hf Hf O O O O O O O Hf O O O O O O O Hf Hf Hf Hf O O O O O Hf O O Hf Hf O O Hf Hf O O Hf Hf O Hf Hf O O Nb O O O O O Nb O Nb O O O O Tm O O Nb Tm O Tm O O Tm O", "tags": "000111011101001011000011101100111010001100010100101011000010011110001111122112112121112111222211122221122222211211121122211122222212112112111221111111111111111111111111", "positions_angstrom": [[0.65, 7.372, 8.903], [7.923, 1.244, 9.132], [8.606, 9.774, 6.119], [3.327, 2.624, 13.142], [2.336, 0.711, 11.557], [7.359, 7.251, 10.239], [7.054, 9.508, 6.561], [6.062, 8.277, 10.357], [8.24, 2.825, 9.502], [4.757, 8.549, 13.443], [3.577, 5.791, 7.494], [2.445, 7.21, 14.695], [9.646, 9.429, 8.426], [1.666, 3.479, 5.567], [8.873, 7.944, 10.426], [0.365, 2.667, 7.665], [0.974, 4.898, 10.624], [3.43, 5.655, 11.367], [6.63, 6.561, 7.297], [2.725, 1.775, 7.188], [2.504, 6.864, 6.895], [7.392, 6.573, 8.741], [7.2, 9.346, 15.254], [7.35, 0.459, 14.947], [4.959, 9.453, 10.68], [6.426, 0.661, 8.869], [5.554, 0.378, 10.177], [7.001, 2.031, 14.69], [10.016, 9.482, 6.858], [9.395, 3.806, 5.794], [9.748, 2.867, 10.112], [7.29, 6.14, 11.406], [3.324, 8.473, 14.184], [0.58, 0.2, 6.675], [1.524, 9.371, 15.75], [1.262, 1.297, 7.678], [8.175, 3.65, 8.107], [7.003, 2.709, 5.868], [7.277, 3.474, 10.634], [3.107, 5.898, 13.91], [0.353, 3.848, 6.518], [1.536, 0.612, 9.107], [5.041, 6.431, 7.585], [2.876, 3.184, 10.589], [3.737, 4.37, 6.748], [4.234, 5.767, 12.75], [5.783, 1.675, 6.177], [3.136, 2.977, 6.183], [7.349, 2.575, 13.187], [4.432, 2.27, 5.45], [10.328, 0.934, 16.581], [7.929, 3.869, 6.52], [2.574, 4.781, 10.34], [2.036, 10.186, 10.335], [6.676, 9.743, 8.134], [6.801, 7.912, 6.392], [5.627, 1.62, 7.811], [6.175, 0.134, 5.735], [5.073, 7.132, 12.763], [0.434, 5.36, 7.135], [0.163, 8.031, 6.442], [10.195, 8.484, 9.626], [0.738, 9.231, 10.647], [5.344, 4.585, 12.829], [0.862, 7.306, 14.305], [0.928, 6.899, 7.348], [2.892, 5.455, 8.925], [7.207, 5.324, 6.41], [2.382, 2.291, 11.88], [10.466, 3.772, 11.222], [0.829, 2.776, 12.215], [9.387, 4.574, 12.096], [9.913, 2.113, 18.425], [1.451, 9.819, 22.085], [10.195, 7.424, 24.096], [6.633, 5.702, 20.509], [1.158, 5.108, 16.364], [3.198, 0.735, 22.569], [6.822, 8.477, 19.579], [10.327, 0.484, 20.134], [6.699, -0.634, 24.04], [5.88, 8.903, 14.482], [10.196, 5.984, 22.572], [5.057, 0.518, 18.596], [1.367, 8.06, 18.469], [8.276, 4.545, 20.022], [4.946, 7.098, 22.282], [10.195, 5.704, 20.448], [1.444, 9.536, 19.99], [8.339, 0.776, 18.497], [4.947, 8.572, 23.67], [8.458, 4.57, 22.086], [3.197, -0.634, 24.042], [8.444, 7.096, 22.284], [3.365, 1.772, 18.862], [3.248, 8.424, 20.148], [8.107, 3.327, 18.273], [6.693, 7.424, 24.098], [4.947, 1.85, 22.278], [6.699, 4.615, 24.041], [4.948, 3.321, 23.669], [1.437, 4.173, 20.013], [10.17, 8.416, 20.378], [10.2, 4.615, 24.046], [3.198, 4.616, 24.043], [3.198, 7.426, 24.096], [8.458, 9.818, 22.086], [1.45, 4.568, 22.086], [10.2, -0.636, 24.043], [10.162, 6.996, 18.887], [10.032, 3.283, 20.038], [8.448, 1.847, 22.283], [3.128, 5.746, 20.335], [4.999, 3.058, 18.447], [9.22, 8.662, 18.085], [1.447, 7.097, 22.285], [3.208, 0.47, 20.45], [3.15, 7.014, 18.668], [3.196, 5.986, 22.571], [6.695, 5.986, 22.572], [1.448, 8.571, 23.671], [4.662, 8.339, 18.091], [5.454, 2.391, 15.048], [1.982, 0.108, 18.288], [4.952, 9.823, 22.085], [10.199, 2.174, 24.093], [8.448, 8.57, 23.671], [6.696, 2.176, 24.095], [1.45, 1.847, 22.282], [1.45, 3.32, 23.67], [8.584, 9.701, 19.818], [3.2, 2.175, 24.095], [10.32, 3.582, 16.851], [4.972, 4.499, 19.962], [6.697, 0.737, 22.57], [7.867, 5.195, 14.039], [6.677, 3.193, 20.389], [8.451, 3.32, 23.67], [5.012, 9.549, 19.924], [10.033, 6.386, 16.614], [6.631, 1.838, 18.953], [10.199, 0.734, 22.569], [4.949, 4.571, 22.084], [3.251, 3.239, 20.273], [1.666, 0.486, 16.456], [0.199, 4.617, 14.588], [1.406, 5.463, 18.395], [6.743, 0.404, 20.467], [8.306, 6.009, 18.548], [1.677, 1.744, 14.889], [7.206, 4.392, 12.406], [4.961, 5.935, 18.47], [3.538, 2.586, 15.073], [1.497, 2.612, 18.559], [6.723, 6.3, 16.48], [6.899, 8.952, 16.802], [4.764, 9.643, 12.268], [10.115, 8.475, 16.126], [3.444, 1.398, 16.601], [8.072, 2.838, 15.6], [6.365, 7.397, 17.889], [9.692, 6.147, 13.534], [8.56, 8.612, 14.74], [10.152, 2.593, 14.923], [3.42, 9.33, 10.068], [2.921, 4.051, 15.903], [8.269, 4.847, 16.584], [2.495, 6.767, 16.277]]}, "notes_on_the_results": {"known_limit": "Where our DFT code holds a lanthanide's 4f shell in the core, it uses pslibrary's PAW files with an added f projector. That projector was set by agreement with VASP, so a repeat in VASP isn't wholly independent. "}, "run_times": ["melt and quench of 2 cells with the learned potential PET-MAD, 64 runs (168 atoms): 2,195 to 6,364 s each on 4 vCPUs (AMD EPYC, Intel Xeon).", "r²SCAN relaxation in our DFT code, 128 runs (168 atoms): 156 to 834 s each on 16 vCPUs (AMD EPYC, Intel Xeon).", "HSE06 single point in our DFT code, 4 runs (168 atoms): 662 to 961 s each on 16 vCPUs (AMD EPYC)."]}